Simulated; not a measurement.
{"formula": "Ba2La2NiW2O12", "space_group": "R-3m", "property": "electronic permittivity and Born charges", "method": {"name": "HSE06 perturbation theory, with the ions held, on the structure from r²SCAN+U (U = 2.4 eV on Ni and 3 eV on W), in its magnetic order", "program": "dft", "known_error": "In our tests of HSE06 on 15 magnetic insulators, beside four in which it gave no value or didn't finish, the electronic permittivity was typically 6% from the measured one, and no crystal's mean error was much over 10%, except in two compounds of Eu, whose values were 20 and 51% too high."}, "notes": ["The indices and the reflectance, at normal incidence, hold well below the gap and above the vibrations, and the polarisability is by Clausius and Mossotti's relation. A single permittivity is a mean over directions, and the single index and the reflectance follow from the mean electronic permittivity. The principal indices are listed lowest first, and the birefringence is their spread.", "Tensors have x along a and y in the plane of a and b, and a Born tensor is that of the atom at its site's listed position, with a row for each direction of the field. An element's sites are numbered in the structure's order.", "The values leave out spin–orbit coupling.", "The remaining notes are on the crystal's structure and ground state.", "In our tests on oxides of divalent Mn or Ni, the gap in r²SCAN with a U was mostly too narrow, by up to 1.8 eV.", "r²SCAN+U can choose the wrong magnetic order, or give one to a crystal that really has none."], "caution": "Some of these results are doubtful; see the notes after them.", "structure": {"cell": {"a": 5.651, "c": 27.442}, "sites": [["Ba", "6c", 0, 0, 0.1329], ["La", "6c", 0, 0, 0.2939], ["Ni", "3a", 0, 0, 0], ["W", "6c", 0, 0, 0.4188], ["O", "18h", 0.1554, 0.8446, 0.6282], ["O", "18h", 0.1677, 0.8323, 0.2157]], "relaxed_in": "r²SCAN+U (U = 2.4 eV on Ni and 3 eV on W)", "starting_structure": "a calculated one from the Materials Project"}, "values": {"electronic_permittivity": 4.45, "refractive_index": 2.11, "principal_refractive_indices": [2.052, 2.138, 2.138], "birefringence": 0.087, "reflectance_below_the_gap": 0.127, "electronic_polarisability_Å3_per_formula_unit": 32.3, "electronic_permittivity_tensor": [[4.57, 0, 0], [0, 4.57, 0], [0, 0, 4.21]], "born_charges_e": [{"site": "Ba", "mean": 3.13, "tensor": [[3.01, 0, 0], [0, 3.01, 0], [0, 0, 3.37]]}, {"site": "La", "mean": 4.15, "tensor": [[4.38, 0, 0], [0, 4.38, 0], [0, 0, 3.7]]}, {"site": "Ni", "mean": 2.29, "tensor": [[2.56, 0, 0], [0, 2.56, 0], [0, 0, 1.74]]}, {"site": "W", "mean": 6.62, "tensor": [[6.9, 0, 0], [0, 6.9, 0], [0, 0, 6.06]]}, {"site": "O1", "mean": -2.54, "tensor": [[-2.87, 0.44, -0.8], [0.44, -2.36, 0.46], [-0.57, 0.33, -2.38]]}, {"site": "O2", "mean": -2.48, "tensor": [[-3.01, 0.75, -0.67], [0.75, -2.14, 0.39], [-0.88, 0.51, -2.29]]}]}, "ground_state": {"method": "r²SCAN+U", "program": "dft", "energy_above_hull_meV_per_atom": 20, "magnetic_order": "ferromagnetic", "kind_of_order_is_decided_in_this_method": false}, "notes_on_the_results": {"notes": ["The structure's stability wasn't tested in HSE06. In r²SCAN+U a vibration at Γ is imaginary, at 173i cm⁻¹.", "The remaining notes are on the crystal's structure and ground state.", "The magnetic order is undecided, since the lowest states are too close to rank with confidence."]}, "run_times": {"this_property": ["HSE06 single point (19 atoms, 16 k-points, spin-polarised): 28 s on 16 vCPUs (Intel Xeon).", "HSE06 DFPT permittivity and Born charges with their ground state (19 atoms, 16 k-points, further k-points of its own for the field's response, spin-polarised): 4.0 min on 32 vCPUs (Intel Xeon).", "Together these used 2.2 vCPU-hours."]}}